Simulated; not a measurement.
{"material": "amorphous Si₃₈H₃₅C₂₇ at 2.136 g/cm³", "nominal_atomic_percent": {"C": 27.0, "H": 35.0, "Si": 38.0}, "how_its_cells_were_made": "Learned potentials (NEPs) cooled 6 melts of about 132 atoms (starting temperature 3200 to 3700 K) at 7.1 to 32 K/ps, at the stated density. Of several coolings of each, the amorphous one of lowest energy was annealed by the learned potential PET-MAD. The amorphous ones were 1 from NEP89 and 5 from the NEP fitted to PBEsol. VASP, in r²SCAN+rVV10 without spin, then relaxed each glass's atoms at 0 K. Springs hindered gas molecules from forming while it was hot. The density is an input. So fast a quench leaves far more dangling bonds than a real film has, and the composition may really crystallise or unmix.", "caution": "Some of these results are doubtful; see the notes after them.", "cell": "Number 4 of 6. One cell's values scatter about the glass's.", "atoms_in_the_cell": {"C": 35, "H": 46, "Si": 50}, "structure": {"method": "A learned potential's quench, last relaxed in r²SCAN+rVV10 by our DFT code.", "cubic_cell_side_angstrom": 11.33, "positions_angstrom": {"C": [[6.88, 4.95, 9.19], [0.32, 11.04, 10.37], [2.71, 2.84, 5.9], [2.07, 3.81, 3.24], [3.32, 6.71, 2.62], [2.21, 9.31, 3.67], [2.12, 2.2, 9.01], [3.36, 4.15, 5.88], [1.87, 8.2, 6.54], [1.22, 1.99, 0.85], [2.34, 9.02, 0.59], [0.68, 6.58, 4.36], [9.9, 8.52, 3.95], [3.41, 11.09, 6.21], [11.25, 10.63, 1.86], [2.94, 9.95, 9.25], [10.3, 5.04, 8.25], [9.61, 1.46, 0.37], [4.12, 2.19, 10.94], [3.5, 6.33, 8.4], [0.42, 7.63, 1.77], [2.56, 5.31, 5.7], [10.89, 9.44, 4.64], [4.11, 10.53, 10.17], [0.67, 11.23, 7.32], [3.17, 1.42, 8.41], [1.47, 0.8, 3.75], [8.98, 2.45, 1.43], [6.23, 1.73, 9.01], [9.6, 7.96, 7.26], [4.81, 3.53, 10.66], [8.93, 5.37, 0.43], [0.31, 5.39, 7.61], [10.28, 3.64, 8.84], [0.34, 8.17, 9.76]], "H": [[3.27, 9.0, 8.8], [7.02, 7.38, 7.98], [10.72, 8.22, 10.31], [8.65, 10.1, 0.28], [6.67, 5.71, 9.95], [4.33, 3.97, 9.77], [3.21, 5.28, 8.52], [8.89, 1.14, 8.63], [11.0, 3.57, 9.66], [11.16, 7.79, 0.87], [0.07, 10.38, 7.64], [2.39, 9.12, 6.79], [1.08, 8.04, 7.27], [7.9, 5.1, 8.84], [6.21, 5.14, 8.36], [0.74, 7.16, 9.87], [10.08, 5.74, 9.05], [5.48, 5.67, 6.61], [0.65, 6.37, 7.95], [9.94, 5.22, 0.02], [2.89, 6.91, 9.09], [1.27, 2.49, 8.4], [10.46, 9.78, 5.58], [10.7, 10.67, 9.98], [0.68, 0.45, 9.65], [0.09, 8.34, 8.73], [4.47, 1.79, 0.57], [9.48, 5.13, 7.52], [1.95, 2.94, 6.7], [9.79, 1.98, 10.75], [4.54, 6.44, 8.71], [0.63, 11.28, 6.24], [1.07, 4.7, 7.99], [9.81, 0.19, 6.45], [0.19, 0.79, 7.72], [8.43, 6.16, 11.21], [10.06, 7.37, 6.47], [10.08, 8.93, 7.3], [6.81, 9.77, 10.14], [9.73, 7.46, 8.21], [7.47, 7.82, 0.67], [10.37, 10.05, 1.56], [6.84, 4.11, 1.45], [9.29, 3.39, 9.23], [5.29, 8.42, 8.9], [10.53, 2.88, 8.1]], "Si": [[2.8, 10.96, 4.4], [8.28, 2.84, 6.16], [5.16, 11.26, 3.88], [7.97, 3.74, 0.52], [9.06, 5.62, 2.31], [6.72, 3.68, 4.6], [6.06, 2.31, 7.21], [7.58, 1.31, 2.05], [1.11, 8.39, 4.86], [10.67, 7.04, 3.15], [3.85, 1.55, 6.65], [7.62, 0.48, 9.09], [4.55, 1.0, 9.62], [1.46, 9.53, 10.35], [8.66, 0.09, 3.72], [5.19, 4.26, 6.24], [5.25, 9.72, 2.16], [1.21, 9.31, 2.03], [5.45, 9.19, 10.16], [7.11, 10.43, 7.23], [5.99, 8.0, 0.78], [10.58, 3.35, 5.0], [5.7, 2.11, 3.26], [8.21, 0.18, 0.05], [6.96, 5.69, 3.39], [11.28, 0.66, 0.58], [1.9, 5.0, 0.04], [2.25, 5.62, 3.78], [10.04, 3.54, 2.65], [3.66, 2.98, 2.49], [8.26, 9.13, 3.66], [4.82, 8.05, 5.42], [2.27, 2.61, 10.76], [3.56, 10.43, 0.73], [0.89, 3.68, 1.74], [4.11, 4.47, 0.76], [0.56, 5.28, 5.73], [6.99, 7.54, 4.84], [2.41, 1.06, 1.99], [6.54, 3.31, 10.04], [8.45, 0.54, 5.95], [3.19, 6.87, 6.62], [5.1, 10.28, 6.01], [7.78, 8.16, 6.96], [5.05, 6.18, 1.94], [3.76, 8.36, 3.4], [2.13, 7.13, 1.13], [1.43, 2.54, 4.48], [11.08, 11.12, 3.62], [2.47, 11.09, 7.82]]}}, "density": {"method": "It's an input.", "g_per_cm3": 2.14}, "pressure": {"method": "The static pressure at that density, in r²SCAN+rVV10 by our DFT code.", "known_error": "It was within 1.5 GPa of VASP's in 19 films. It depends on the quench, and isn't a prediction of a deposited film's stress.", "gpa": 2.3}, "thermal_conductivity": {"method": "Calculated by the harmonic theory of Allen and Feldman, in r²SCAN+rVV10 without spin, by our plane-wave PAW DFT code. That relaxed the cell's atoms again at its volume, to 0.003 eV/Å, and found its force constants by perturbation theory, at 500 eV and the k-point (¼, ¼, ¼). They were interpolated to 4×4×4 wavevectors. The long-ranged forces of the Born charges are left out in this cell, where the filled and empty levels at that k-point, which may be a defect's, lie within 0.5 eV, and the levels there are smeared by 0.05 eV. A mode's diffusivity sums its couplings to the others by the heat flux, and we gave that sum's delta function a Gaussian's standard deviation of 1.6 meV, which is four spacings of the lower half of the modes. The modes have Bose–Einstein statistics, and the structure is frozen at every temperature. Anharmonicity, the long free paths of sound waves, any electrons' heat and a film's interfaces are left out.", "known_error": "It failed its check, and can read far too low. For 17 films of silicon nitride, silicon and carbon at room temperature, it gave a median 0.7 of the measured value, and 0.4 to 1.0 for eight in ten. It told them apart no better than one constant does. Hydrogenated silicon came out at a third of the measured value, and a bulk diamond-like carbon at under a tenth. Three carbon films read 0.8 to 1.5 at room temperature, and 0.4 to 0.9 at 100 K.", "cautions": ["Some of these results are doubtful; see the notes after them."], "at_300_k_w_per_m_k": 0.662, "along_x_y_and_z_at_300_k_w_per_m_k": [0.595, 0.754, 0.639], "by_temperature_w_per_m_k": {"100 K": 0.35, "150 K": 0.486, "200 K": 0.571, "250 K": 0.626, "300 K": 0.662, "400 K": 0.706, "500 K": 0.731, "600 K": 0.745}, "notes_on_the_results": {"cautions": ["In this cell, halving or doubling the Gaussian changes the value at 100 K by 11%."]}}, "notes_on_the_results": {"caution": ["Some or all of this glass's cells have partly unmixed, into domains about as wide as a cell. So the values can depend on the cell's size, and needn't be a uniform glass's."]}, "run_times": ["r²SCAN+rVV10 relaxation, perturbation theory and Allen–Feldman sums in our DFT code (131 atoms): 794 s on 16 vCPUs (AMD EPYC)."]}